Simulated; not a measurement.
{"formula": "RbBiCr4O14", "space_group": "P2_1/c", "property": "doping limits", "method": {"name": "r²SCAN supercells of the charged native defects, at one k-point, corrected for their size, and set against HSE06's band edges", "program": "VASP 6.6.1, with our DFT code for the band edges and the permittivity, and pydefect 0.10.1 for the correction", "known_error": "Where two crystals' limits differed by 0.75 eV or more, the one with the lower value had reached the higher measured carrier density in 26 of 26 p-type pairs, mostly against three oxides, and 36 of 47 n-type ones, and in wide gaps the limits can be too hopeful by 0.7 eV or more."}, "notes": ["A limit is the Fermi level at which the first of these native defects costs nothing, and says nothing of whether a dopant dissolves or is shallow."], "values": {"host_band_gap_eV": 3.42, "p_type_limit_above_valence_band_eV": 1.44, "n_type_limit_below_conduction_band_eV": null, "growth_for_these_limits": "the one that needs the least gas"}, "structure": {"cell": {"a": 8.88, "b": 17.04, "c": 8.3, "beta": 91.71}, "sites": [["Rb", "4e", -0.0029, 0.1234, 0.2639], ["Bi", "4e", 0.4913, 0.1245, 0.2911], ["Cr", "4e", 0.2341, 0.0518, 0.6315], ["Cr", "4e", 0.2695, 0.7033, 0.8377], ["Cr", "4e", 0.2846, 0.1845, 0.9159], ["Cr", "4e", 0.2984, 0.5589, 0.5871], ["O", "4e", 0.0566, 0.0476, 0.6387], ["O", "4e", 0.1267, 0.7066, 0.9466], ["O", "4e", 0.126, 0.2217, 0.8736], ["O", "4e", 0.1637, 0.5176, 0.4907], ["O", "4e", 0.2243, 0.6444, 0.6706], ["O", "4e", 0.2794, 0.1, 0.4705], ["O", "4e", 0.3035, 0.5369, 0.1335], ["O", "4e", 0.2933, 0.1607, 0.1086], ["O", "4e", 0.308, 0.7071, 0.2755], ["O", "4e", 0.3096, 0.1007, 0.7994], ["O", "4e", 0.3663, 0.5016, 0.7269], ["O", "4e", 0.4099, 0.6643, 0.9348], ["O", "4e", 0.4172, 0.2449, 0.8711], ["O", "4e", 0.4299, 0.5839, 0.4642]], "relaxed_in": "r²SCAN", "starting_structure": "a measured one from the Crystallography Open Database"}, "ground_state": {"method": "r²SCAN", "program": "our DFT code", "energy_above_hull_meV_per_atom": 1, "magnetic_order": "none"}, "notes_on_the_results": {"notes": ["The limits are from vacancies of Rb, Bi, Cr and O; the vacancy of a whole Cr₂O₇ ion; interstitial Rb, Bi, Cr and O; the antisites O on Rb, O on Cr, O on Bi, Rb on O, Cr on O, Cr on Bi, Bi on O, Bi on Rb and Rb on Bi. Of the sites of Cr and O, only three each were calculated. Net charges are in brackets, with any spin. With its electrons paired, each is taken at its usual charges, or, if it has none, at growing charges of both signs, up to one that is too great for it, and beyond 4 only as far as its ions' full charges lead. Unpaired electrons are tried where one of those states has a level for them. A listed state needn't be the defect's stable one anywhere in the gap, and at a high charge may include carriers that the host traps beside it. No molecular ion was calculated as an interstitial. The supercell has 160 atoms, and its images lie 12.0 Å apart. There, at one mean-value k-point, away from Γ, VASP relaxed 189 defect structures with PBEsol, and then, with r²SCAN, each defect's best at each charge that it held. A relaxation stops, often at its first step in the second functional, once it is predicted to gain under 4 meV more in the first or 8 meV in the second, and that gain is counted. One that runs out of steps may have up to 50 meV left. The size correction (after Kumagai and Oba) uses a static permittivity of 8 to 22 by axis.", "Aligned by the mean electrostatic potential, HSE06's valence-band top lies 0.57 eV below r²SCAN's, and its conduction-band bottom 0.41 eV above r²SCAN's, whose gap is 2.44 eV with the supercell's settings. These values leave out spin–orbit coupling, which narrows the ground state's gap by 0.06 eV. HSE06 can make a gap this wide too narrow, and both limits too hopeful. In our tests the limits were up to 0.7 eV too hopeful in main-group oxides and nitrides, and the gaps fell shortest in salts, while those of titanates and a tantalate were about right. The chemical potentials are bounded by the crystal's competing phases, calculated in our DFT code with r²SCAN at 0 K, and by O₂ at 1000 K and 1 bar, with free energies from CODATA and the NIST-JANAF tables. Any lower form of its own formula is ignored.", "p-type limit: 1.44 eV, counted from the valence-band top into the gap. With the Fermi level there, Bi on Rb (2+) costs nothing. This is with chemical potentials, counted from the elements at 0 K, of −4.60 eV for Rb, −4.17 eV for Bi, −6.70 eV for Cr and −0.01 eV for O, in equilibrium with solid Bi₂Cr₄O₁₅, solid RbCr₃O₈ from the Materials Project and solid RbBiCr₂O₈ from the Materials Project. By these energies the crystal can't form from O₂ at 1000 K and 1 bar (−1.10 eV for O), so the growth that needs the least of that gas is taken, whether or not it is the best. For p-type doping it is usually the worst.", "In that growth, with the Fermi level at the valence-band top, the formation energies, in the order in which the donors would pin it, are −2.88 eV for Bi on Rb (2+), −2.64 eV for the Cr₂O₇ vacancy (2+), −2.48 eV for the O vacancy (2+), −4.46 eV for Bi on O (5+), −2.67 eV for Rb on O (3+), −3.27 eV for interstitial Cr (4+, spin 1), −2.35 eV for interstitial Bi (3+), −0.76 eV for the O vacancy (+, spin 1/2), −2.14 eV for interstitial Cr (3+, spin 3/2), −2.80 eV for Bi on O (4+, spin 1/2), −1.27 eV for Rb on O (2+, spin 1/2), −3.14 eV for interstitial Cr (5+, spin 1/2), −0.54 eV for Bi on Rb (+, spin 1/2), −3.07 eV for interstitial Cr (6+), −1.47 eV for Bi on O (3+, spin 1), −0.88 eV for interstitial Bi (2+, spin 1/2), −1.60 eV for Cr on O (5+, spin 3/2), −1.17 eV for Cr on O (4+, spin 2), −0.15 eV for interstitial Rb (+), −0.44 eV for Cr on O (6+), −0.07 eV for Cr on O (3+, spin 5/2), 0.36 eV for Bi on O (2+, spin 3/2), 1.58 eV for Cr on O (2+, spin 2), 2.41 eV for O on Cr (3+, spin 1/2), 0.94 eV for Rb on O (+, spin 1), 1.35 eV for O on Rb (+), 3.02 eV for O on Cr (2+, spin 1), 3.52 eV for Bi on O (+), 3.65 eV for Cr on O (+, spin 5/2) and 3.98 eV for O on Cr (+, spin 1/2). Where a defect costs more at a greater charge, by these energies it never takes that charge with the Fermi level in the gap. For O on Cr (4+), O on Bi (+), a lower form of Cr on O (6+), Cr on O (8+) and Cr on Bi (3+) there is only a rough estimate from PBEsol, by which each would pin the Fermi level later. Bi on Rb (2+) has 8 O at 2.22 to 3.18 Å, where Rb had 11 O at 3.01 to 3.65 Å (of which 3 O are now 3.69 to 4.39 Å away), and lies 0.8 Å off the site, and 2 O atoms have moved 1.1 to 1.2 Å towards the defect's site.", "n-type limit: not settled, since a calculation gave no energy for the Cr vacancy (4−), which might pin first. The structures that did settle put it at 0.86 eV or more, counted from the conduction-band bottom into the gap. With the Fermi level at that value, the Rb vacancy (−) costs nothing. This is in the same growth.", "In that growth, with the Fermi level at the conduction-band bottom, the formation energies, in the order in which the acceptors would pin it, are −0.86 eV for the Rb vacancy (−), −1.16 eV for Rb on Bi (2−), −1.71 eV for the Bi vacancy (3−), −1.04 eV for interstitial O (2−), 0.31 eV for O on Bi (2−, spin 3/2), 0.75 eV for O on Cr (3−, spin 1/2), 1.20 eV for O on Cr (4−), 0.65 eV for the Bi vacancy (2−, spin 1/2), 0.37 eV for O on Rb (−), 0.63 eV for interstitial O (−, spin 1/2), 1.89 eV for O on Cr (2−), 2.62 eV for O on Bi (−) and 3.57 eV for O on Cr (−, spin 1/2). Where a defect costs more at a greater charge, by these energies it never takes that charge with the Fermi level in the gap. For O on Bi (3−) there is only a rough estimate from PBEsol, by which it would pin the Fermi level later. Around the Rb vacancy (−), its 11 nearest O (at first 3.01 to 3.65 Å away) move about 0.1 Å outwards.", "Interstitial Bi (5+), interstitial Bi (4+), O on Rb (3+), O on Rb (2+), O on Bi (3+), O on Bi (2+), Bi on Rb (4+), Bi on Rb (3+) and Rb on Bi (−) are left out, since each doesn't hold that charge here, and takes electrons from the valence band or from distant atoms. The Cr vacancy (6−), the Cr vacancy (5−), O on Rb (3−), O on Rb (2−), O on Cr (6−), O on Cr (5−), O on Bi (5−), O on Bi (4−), Rb on O (−), Cr on O (2−), Cr on O (−) and Bi on O (−) are left out, since each doesn't hold that charge here, and gives electrons to the conduction band or to distant atoms. Whether a defect holds a charge was tested only in PBEsol or r²SCAN, so a state that is left out might be held with the Fermi level between r²SCAN's band edge and HSE06's. One of the runs for each of Cr on O (6+), Cr on O (8+), O on Cr (2−), O on Cr (4−), O on Bi (3−) and Cr on O (2−) gave no usable energy, so a cheaper form may have been missed.", "The remaining notes are on the crystal's structure and ground state.", "Without spin–orbit coupling, a wide gap in r²SCAN of an oxide of Bi is typically within about 10% of the measured edge of absorption."]}, "run_times": {"this_property": ["Our DFT code, r²SCAN single point (80 atoms, 8 k-points): 13 s on 16 vCPUs (AMD EPYC).", "Our DFT code, HSE06 single point with band energies (80 atoms, 4 k-points, bands at 3 k-points): 6.7 min on 32 vCPUs (AMD EPYC).", "Our DFT code, r²SCAN single point with band energies (80 atoms, 16 k-points, bands at 4 k-points): 65 s on 16 vCPUs (Intel Xeon).", "Our DFT code, r²SCAN DFPT Γ-point phonons, permittivity and Born charges with their ground state (80 atoms, 18 k-points, further k-points of its own for the field's response): 21 min on 16 vCPUs (AMD EPYC).", "pydefect, finite-size charge corrections, 240 runs: 2 to 5 s each on 4 vCPUs, summing to 11 min.", "Its runs, timed or not, include those on the perfect crystal, and any on an element, but not those behind its hull of competing phases."]}}